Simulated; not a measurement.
{"material": "ScSi on AlGaAs₂(110)", "family": "semiconductors under one contact", "design": {"semiconductor": "AlGaAs2", "face": "(110)", "contact": "ScSi"}, "name": "ScSi on AlGaAs₂(110)", "semiconductor": "AlGaAs2", "semiconductor_face": "(110)", "contact": "ScSi", "contact_structure": "CrB type", "contact_space_group": "Cmcm", "spin": "none, so any magnetic order is left out", "terminating_element": null, "segregated_element": null, "method": "Periodic cells of alternating semiconductor and contact, each with two interfaces and its own orientation of the contact, which takes the strain. The learned potential PET-MAD chose each cell's endings and arrangement. Our DFT code then relaxed all but the semiconductor's middle in r²SCAN (PAW, 480 eV). A barrier joins r²SCAN's Fermi level to the bulk's HSE06 band edges through the electrostatic potential in that middle, with spin–orbit coupling in the valence edge. It and the interface energy are means of the cell's two interfaces. The interface energy is against the bulk semiconductor and the strained contact, whose strain energy is the learned potential's, at the chemical potentials given, which are in the middle of any range that is left free, and against the pure element for any added atoms. That with no reservoir has each cell at the potentials that favour it least, of those that the two crystals allow with the difference between the two mixed elements held as given. A relaxation has settled once its forces are under 0.12 eV/Å and the next step promises under 0.03 eV, or once they are under 0.35 eV/Å and two steps have gained under 0.03 eV.", "check_against_measurements": {"summary": "The calculated electron barriers were compared with 84 published values, for cleanly laid metals and a few silicides on 16 semiconductors, and their difference between two semiconductors under one contact was 0.42 eV off (root mean square), or 0.38 eV without two partly finished cases. Diamond, SiC, GaN and ZnO were then set aside, as their barriers had been 0.6 to 1.2 eV off in separate checks of changing the contact, and on the other eleven it was 0.30 eV off, against 0.58 eV for predicting none, with barriers that were 0.16 eV too low on average, and nearly 0.4 eV on ZnS, ZnTe and CdTe. The difference between two contacts on one III–V crystal was worse than predicting none, and so was that between two nitrides or other such compounds on Si or Ge. On Ge, counting a later comparison, six of the seven contacts that were calculated under 0.35 eV measure 0.49 to 0.60. The ordered alloys, InAs, GaSb, AlSb, AlP, BP, BAs, BeTe, CdSe, the polar faces of CdS, compound contacts on any of these but Si and Ge, hole barriers, interface energies and the effect of changing the face are unchecked.", "properties": {"electron barrier": {"bar": "missed, with an error in a change of 0.42 eV, against a bar of 0.40 and 1.50 for predicting no change, once two partly finished cases are counted", "least_change_taken_as_resolved": "0.45 eV"}}, "failed": {"a barrier's change between two contacts on one III–V crystal": "an error in a change of 0.22 eV, against a bar of 0.40 and 0.17 for predicting no change", "a barrier's change between two nitrides or other such compounds on Si or Ge": "an error in a change of 0.36 eV, against a bar of 0.40 and 0.26 for predicting no change"}}, "notes": ["arsenic's chemical potential is against its layers as r²SCAN relaxed them, which lie much further apart than in grey arsenic", "every interface is clean and at 0 K; the search lets the outer 3 to 4 Å of each crystal mix, which for a reactive metal can take up most or all of the contact, as that may be only 11 Å thick", "the search is short and can miss the lowest arrangement, and the barriers have no image lowering or band bending", "the k-mesh is shifted to leave out the zone's centre, so states at a band's very edge aren't sampled; a negative barrier means that the Fermi level lies in the band, and its size is rough", "VASP supplied the band edges' small steps from the k-mesh to the true extrema, and the spin–orbit shift", "the two mixed elements' chemical potentials differ as the energies of formation of AlAs and GaAs do, or as nearly as the contact allows", "AlGaAs₂ is an ordered crystal, which stands for the alloy with equal parts", "a parent compound's calculated gap is 0.2 to 0.4 eV too narrow, so this crystal's is probably narrower than the real alloy's"], "caution": "Some of these results are doubtful; see the notes after them.", "electron_barrier_eV": 0.59, "hole_barrier_eV": 1.15, "hse06_band_gap_eV": 1.74, "interface_energy_J_per_m2": 0.23, "interface_energy_with_no_reservoir_J_per_m2": 1.25, "values_are": "means over the cells", "cells_without_a_result": 0, "barrier_standard_error_eV": 0.18, "barrier_standard_error_is": "from the difference between a cell's two interfaces", "chemical_potentials_against_the_elements_eV": {"Al": -0.79, "Ga": -0.45, "As": -0.45, "Sc": -0.89, "Si": -0.89}, "cells": [{"contact_face": "(010)", "contact_strains_percent": [3.1, 0.6], "area_angstrom2": 91.0, "formula": "Al22As52Ga24Sc38Si28", "electron_barrier_eV": 0.59, "hole_barrier_eV": 1.15, "interface_energy_J_per_m2": 0.23, "rough_electron_barriers_at_the_semiconductors_upper_and_lower_faces_from_the_field_in_its_middle_eV": [0.77, 0.41], "depth_of_the_deepest_atom_whose_bonding_differs_from_the_bulks_angstrom": 3.9, "k_mesh": [4, 2, 1], "largest_force_eV_per_angstrom": 0.082, "relaxation_settled": true, "thickest_mixed_layer_angstrom": 2.6, "contact_atoms": 66, "contact_atoms_over_3.6_angstrom_from_the_semiconductors": 40, "structure_from_the_learned_potential": {"lattice_angstrom": [[8.029, 0.0, 0.0], [0.0, 11.333, 0.0], [-1.893, -3.686, 38.518]], "species": ["Sc", "Sc", "Sc", "Sc", "Sc", "Sc", "Sc", "Sc", "Sc", "Sc", "Si", "Si", "Si", "Sc", "Sc", "Si", "As", "As", "As", "As", "Sc", "As", "As", "Ga", "Ga", "As", "As", "Ga", "Ga", "Al", "Al", "As", "Al", "Al", "As", "As", "As", "Ga", "As", "Ga", "As", "Ga", "As", "Ga", "As", "Al", "Al", "Al", "Al", "As", "As", "As", "As", "Ga", "As", "Ga", "As", "Ga", "As", "Ga", "As", "Al", "Al", "Al", "Al", "As", "As", "As", "As", "Ga", "As", "Ga", "As", "Ga", "As", "Ga", "As", "Al", "Al", "Al", "Al", "As", "As", "As", "As", "Ga", "As", "Ga", "As", "Ga", "As", "Ga", "As", "As", "As", "As", "Al", "As", "Al", "Al", "Al", "Ga", "As", "Ga", "As", "Ga", "Sc", "As", "Ga", "As", "Al", "Al", "As", "As", "Sc", "Sc", "As", "As", "Sc", "Sc", "Sc", "Sc", "Sc", "Sc", "Sc", "Sc", "Sc", "Sc", "Si", "Si", "Si", "Si", "Si", "Si", "Si", "Si", "Si", "Si", "Si", "Si", "Sc", "Sc", "Sc", "Sc", "Sc", "Sc", "Sc", "Sc", "Sc", "Sc", "Sc", "Sc", "Si", "Si", "Si", "Si", "Si", "Si", "Si", "Si", "Si", "Si", "Si", "Si"], "cartesian_positions_angstrom": [[8.02, 0.923, -15.757], [8.02, 8.507, -15.73], [4.005, 8.495, -15.717], [4.005, 0.942, -15.703], [8.021, 4.729, -15.497], [4.007, 4.714, -15.483], [5.997, 10.336, -13.597], [1.998, 10.332, -13.591], [6.12, 2.748, -13.238], [1.896, 2.747, -13.232], [8.021, 0.853, -13.174], [8.028, 8.395, -13.138], [4.013, 8.416, -13.12], [6.031, 6.574, -12.992], [1.992, 6.573, -12.991], [4.008, 1.001, -13.035], [4.008, 4.604, -12.609], [8.024, 4.65, -12.658], [7.986, 10.297, -11.804], [3.98, 10.328, -11.782], [4.022, 2.84, -10.593], [1.955, 7.225, -10.283], [6.081, 7.222, -10.281], [4.016, 5.934, -10.213], [8.032, 5.707, -10.217], [6.144, 1.537, -10.036], [1.906, 1.534, -10.031], [4.033, 11.425, -9.68], [0.014, 11.364, -9.708], [6.026, 8.403, -8.109], [2.009, 8.403, -8.109], [4.015, 4.287, -8.182], [1.958, 2.892, -7.981], [6.074, 2.893, -7.982], [8.03, 4.325, -8.104], [4.019, 9.814, -7.929], [8.033, 9.81, -7.915], [8.029, 0.0, -6.022], [6.022, 7.089, -6.022], [8.029, 5.667, -6.022], [6.022, 1.422, -6.022], [4.015, 0.0, -6.022], [2.007, 7.089, -6.022], [4.015, 5.667, -6.022], [2.007, 1.422, -6.022], [6.022, 8.5, -4.015], [6.022, 2.833, -4.015], [2.007, 8.5, -4.015], [2.007, 2.833, -4.015], [8.029, 9.911, -4.015], [8.029, 4.245, -4.015], [4.015, 9.911, -4.015], [4.015, 4.245, -4.015], [8.029, 0.0, -2.007], [6.022, 7.089, -2.007], [8.029, 5.667, -2.007], [6.022, 1.422, -2.007], [4.015, 0.0, -2.007], [2.007, 7.089, -2.007], [4.015, 5.667, -2.007], [2.007, 1.422, -2.007], [6.022, 8.5, 0.0], [6.022, 2.833, 0.0], [2.007, 8.5, 0.0], [2.007, 2.833, 0.0], [8.029, 9.911, 0.0], [8.029, 4.245, 0.0], [4.015, 9.911, 0.0], [4.015, 4.245, 0.0], [8.029, 0.0, 2.007], [6.022, 7.089, 2.007], [8.029, 5.667, 2.007], [6.022, 1.422, 2.007], [4.015, 0.0, 2.007], [2.007, 7.089, 2.007], [4.015, 5.667, 2.007], [2.007, 1.422, 2.007], [6.022, 8.5, 4.015], [6.022, 2.833, 4.015], [2.007, 8.5, 4.015], [2.007, 2.833, 4.015], [8.029, 9.911, 4.015], [8.029, 4.245, 4.015], [4.015, 9.911, 4.015], [4.015, 4.245, 4.015], [8.029, 0.0, 6.022], [6.022, 7.089, 6.022], [8.029, 5.667, 6.022], [6.022, 1.422, 6.022], [4.015, 0.0, 6.022], [2.007, 7.089, 6.022], [4.015, 5.667, 6.022], [2.007, 1.422, 6.022], [4.059, 9.958, 8.038], [8.03, 9.826, 8.02], [0.008, 4.284, 8.008], [2.092, 2.862, 7.927], [4.008, 4.337, 8.128], [5.98, 2.864, 7.993], [2.081, 8.534, 8.023], [5.978, 8.46, 8.084], [0.074, 11.296, 9.976], [2.111, 1.395, 9.947], [4.125, 11.224, 10.168], [6.122, 1.476, 10.016], [2.833, 4.966, 10.303], [0.202, 3.153, 10.323], [2.027, 7.524, 10.23], [8.025, 5.988, 10.439], [6.047, 7.513, 10.349], [4.049, 6.96, 11.763], [4.112, 10.128, 12.422], [0.096, 10.488, 12.424], [4.148, 2.923, 12.679], [2.159, 1.027, 12.751], [6.095, 1.035, 12.758], [0.114, 2.87, 12.869], [0.129, 6.538, 12.945], [1.839, 8.53, 12.895], [6.377, 8.502, 12.888], [2.129, 4.702, 13.002], [6.156, 4.74, 12.994], [4.119, 6.743, 15.1], [4.12, 10.485, 15.186], [0.105, 10.516, 15.217], [4.125, 2.909, 15.313], [0.111, 2.917, 15.415], [0.107, 6.687, 15.433], [2.119, 1.028, 15.8], [6.126, 1.027, 15.803], [2.111, 8.603, 15.765], [6.127, 8.6, 15.767], [6.104, 4.807, 15.818], [2.149, 4.804, 15.833], [6.116, 2.906, 17.428], [2.132, 2.904, 17.431], [6.089, 6.716, 17.36], [2.155, 6.717, 17.36], [6.128, 10.48, 17.358], [2.115, 10.481, 17.358], [4.125, 4.811, 17.987], [0.108, 4.807, 18.002], [4.122, 8.614, 17.94], [0.107, 8.61, 17.971], [4.124, 1.006, 18.021], [0.108, 1.012, 18.03], [6.131, 2.883, 20.195], [2.114, 2.879, 20.195], [6.13, 6.695, 20.089], [2.113, 6.697, 20.087], [6.131, 10.514, 20.153], [2.113, 10.515, 20.157], [4.118, 4.769, 20.722], [0.113, 4.772, 20.722], [4.115, 8.626, 20.696], [0.114, 8.623, 20.702], [4.122, 1.033, 20.831], [0.109, 1.034, 20.834], [4.117, 2.898, 22.412], [0.108, 2.898, 22.415], [4.11, 6.699, 22.17], [0.114, 6.698, 22.176], [4.119, 10.494, 22.385], [0.105, 10.496, 22.39]]}, "structure_relaxed_in_r2scan": {"lattice_angstrom": [[8.029, 0.0, 0.0], [0.0, 11.333, 0.0], [-1.892, -3.678, 38.53]], "species": ["Sc", "Sc", "Sc", "Sc", "Sc", "Sc", "Sc", "Sc", "Sc", "Sc", "Si", "Si", "Si", "Sc", "Sc", "Si", "As", "As", "As", "As", "Sc", "As", "As", "Ga", "Ga", "As", "As", "Ga", "Ga", "Al", "Al", "As", "Al", "Al", "As", "As", "As", "Ga", "As", "Ga", "As", "Ga", "As", "Ga", "As", "Al", "Al", "Al", "Al", "As", "As", "As", "As", "Ga", "As", "Ga", "As", "Ga", "As", "Ga", "As", "Al", "Al", "Al", "Al", "As", "As", "As", "As", "Ga", "As", "Ga", "As", "Ga", "As", "Ga", "As", "Al", "Al", "Al", "Al", "As", "As", "As", "As", "Ga", "As", "Ga", "As", "Ga", "As", "Ga", "As", "As", "As", "As", "Al", "As", "Al", "Al", "Al", "Ga", "As", "Ga", "As", "Ga", "Sc", "As", "Ga", "As", "Al", "Al", "As", "As", "Sc", "Sc", "As", "As", "Sc", "Sc", "Sc", "Sc", "Sc", "Sc", "Sc", "Sc", "Sc", "Sc", "Si", "Si", "Si", "Si", "Si", "Si", "Si", "Si", "Si", "Si", "Si", "Si", "Sc", "Sc", "Sc", "Sc", "Sc", "Sc", "Sc", "Sc", "Sc", "Sc", "Sc", "Sc", "Si", "Si", "Si", "Si", "Si", "Si", "Si", "Si", "Si", "Si", "Si", "Si"], "cartesian_positions_angstrom": [[8.02, 0.927, -15.772], [8.02, 8.529, -15.744], [4.009, 8.518, -15.734], [4.008, 0.946, -15.729], [8.023, 4.723, -15.507], [4.008, 4.706, -15.518], [6.004, 10.364, -13.599], [2.001, 10.363, -13.598], [6.099, 2.75, -13.235], [1.919, 2.75, -13.236], [8.022, 0.871, -13.166], [8.026, 8.402, -13.139], [4.009, 8.415, -13.12], [6.037, 6.576, -13.081], [1.982, 6.574, -13.083], [4.007, 0.978, -13.063], [4.01, 4.615, -12.634], [8.024, 4.641, -12.643], [8.011, 10.289, -11.8], [3.996, 10.306, -11.772], [4.014, 2.877, -10.64], [1.953, 7.212, -10.277], [6.075, 7.212, -10.278], [4.013, 5.943, -10.191], [8.029, 5.717, -10.191], [6.115, 1.532, -10.032], [1.92, 1.529, -10.029], [4.021, 11.43, -9.669], [0.003, 11.38, -9.697], [6.026, 8.4, -8.126], [2.005, 8.4, -8.126], [4.014, 4.292, -8.142], [1.971, 2.883, -7.994], [6.058, 2.883, -7.994], [8.029, 4.313, -8.091], [4.016, 9.815, -7.919], [8.03, 9.814, -7.906], [8.029, 0.0, -6.022], [6.022, 7.089, -6.022], [8.029, 5.667, -6.022], [6.022, 1.422, -6.022], [4.015, 0.0, -6.022], [2.007, 7.089, -6.022], [4.015, 5.667, -6.022], [2.007, 1.422, -6.022], [6.022, 8.5, -4.015], [6.022, 2.833, -4.015], [2.007, 8.5, -4.015], [2.007, 2.833, -4.015], [8.029, 9.911, -4.015], [8.029, 4.245, -4.015], [4.015, 9.911, -4.015], [4.015, 4.245, -4.015], [8.029, 0.0, -2.007], [6.022, 7.089, -2.007], [8.029, 5.667, -2.007], [6.022, 1.422, -2.007], [4.015, 0.0, -2.007], [2.007, 7.089, -2.007], [4.015, 5.667, -2.007], [2.007, 1.422, -2.007], [6.022, 8.5, 0.0], [6.022, 2.833, 0.0], [2.007, 8.5, 0.0], [2.007, 2.833, 0.0], [8.029, 9.911, 0.0], [8.029, 4.245, 0.0], [4.015, 9.911, 0.0], [4.015, 4.245, 0.0], [8.029, 0.0, 2.007], [6.022, 7.089, 2.007], [8.029, 5.667, 2.007], [6.022, 1.422, 2.007], [4.015, 0.0, 2.007], [2.007, 7.089, 2.007], [4.015, 5.667, 2.007], [2.007, 1.422, 2.007], [6.022, 8.5, 4.015], [6.022, 2.833, 4.015], [2.007, 8.5, 4.015], [2.007, 2.833, 4.015], [8.029, 9.911, 4.015], [8.029, 4.245, 4.015], [4.015, 9.911, 4.015], [4.015, 4.245, 4.015], [8.029, 0.0, 6.022], [6.022, 7.089, 6.022], [8.029, 5.667, 6.022], [6.022, 1.422, 6.022], [4.015, 0.0, 6.022], [2.007, 7.089, 6.022], [4.015, 5.667, 6.022], [2.007, 1.422, 6.022], [4.045, 9.956, 8.02], [8.024, 9.813, 7.992], [0.022, 4.259, 7.986], [2.091, 2.849, 7.943], [4.019, 4.324, 8.111], [5.996, 2.855, 8.003], [2.078, 8.519, 8.046], [5.965, 8.462, 8.089], [0.061, 11.292, 9.918], [2.087, 1.358, 9.934], [4.1, 11.212, 10.146], [6.11, 1.44, 10.007], [2.875, 4.897, 10.317], [0.193, 3.153, 10.336], [2.009, 7.495, 10.249], [7.983, 5.992, 10.478], [6.008, 7.543, 10.36], [4.038, 6.866, 11.743], [4.126, 10.236, 12.437], [0.098, 10.52, 12.402], [4.145, 2.928, 12.691], [2.138, 1.08, 12.788], [6.127, 1.094, 12.812], [0.114, 2.907, 12.882], [0.116, 6.624, 12.945], [1.866, 8.569, 12.849], [6.354, 8.547, 12.861], [2.127, 4.727, 12.983], [6.158, 4.772, 12.949], [4.12, 6.76, 15.122], [4.12, 10.486, 15.193], [0.108, 10.527, 15.23], [4.128, 2.918, 15.326], [0.112, 2.936, 15.432], [0.11, 6.686, 15.431], [2.119, 1.039, 15.809], [6.13, 1.038, 15.807], [2.117, 8.613, 15.745], [6.126, 8.618, 15.753], [6.102, 4.809, 15.8], [2.154, 4.809, 15.824], [6.123, 2.922, 17.445], [2.128, 2.919, 17.449], [6.086, 6.721, 17.365], [2.16, 6.723, 17.37], [6.129, 10.486, 17.369], [2.114, 10.49, 17.372], [4.124, 4.814, 17.968], [0.112, 4.82, 17.983], [4.121, 8.62, 17.924], [0.108, 8.612, 17.937], [4.123, 1.018, 18.0], [0.109, 1.016, 18.021], [6.128, 2.888, 20.225], [2.118, 2.888, 20.222], [6.124, 6.711, 20.092], [2.12, 6.72, 20.099], [6.128, 10.528, 20.176], [2.117, 10.525, 20.183], [4.118, 4.788, 20.709], [0.111, 4.787, 20.713], [4.121, 8.635, 20.678], [0.111, 8.639, 20.687], [4.122, 1.041, 20.83], [0.11, 1.042, 20.833], [4.119, 2.907, 22.432], [0.113, 2.913, 22.435], [4.114, 6.715, 22.186], [0.116, 6.714, 22.186], [4.128, 10.497, 22.402], [0.103, 10.495, 22.406]]}}], "notes_on_the_results": {"notes": ["in cell 1 the two interfaces together are rich in the semiconductor's anions, as the search could choose among a face's endings and add atoms; a real contact with fewer to draw on could have another barrier", "in its cell the two crystals have mixed, so the interface isn't abrupt: the barrier there is that of the mixed layer found, and not of the contact's own crystal and face, and the interface energy includes the heat of that reaction, as far as this thin cell and short search let it go", "the search could add or remove atoms at the chemical potentials given, as if from a reservoir, and the interface energy includes what that gained; had the two crystals been their only source, with pure elements left over or the alloy's proportions shifted, the same cells would give 1.25 J/m², or less if those elements reacted in turn"]}, "run_times": ["structure search with the learned potential PET-MAD, 2 runs (164 to 170 atoms): 852 to 960 s each on 16 vCPUs (AMD EPYC).", "r²SCAN relaxation in our DFT code (164 atoms): 173 s on 16 vCPUs (AMD EPYC).", "r²SCAN single point in our DFT code (164 atoms): 1,232 s on 16 vCPUs (Intel Xeon)."]}